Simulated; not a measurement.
{"formula": "KNa5H6", "space_group": "C2/m", "property": "relaxed structure and formation energy", "method": {"name": "r²SCAN", "program": "dft", "known_error": "On compounds other than oxides and halides in our tests, it missed measured formation enthalpies by 0.06 eV per atom and volumes by 1.6% on average. Its competing phases and elements may have used any of our builds. Put on one zero, their energies agreed within 0.13 meV per atom in nine of ten, but about one magnetic run in fifty ended in another state."}, "notes": ["A learned potential took the relaxation's first steps, and DFT finished it. No distortion of lower symmetry was looked for, except any that an order of spins or orbitals brings, so the crystal may be unstable against one.", "The hull is built from a list of measured and predicted phases of these elements, in the same method. Most of those were relaxed by a learned potential and then loosely by DFT, which in a few left the potential's cell as it was.", "The formation energy leaves out zero-point energy, which matters with so much hydrogen.", "A label such as Na1 counts that element's sites, in the structure's order.", "The formation energy is relative to bcc K, bcc Na and H₂ molecules.", "Our list of phases has no other structure of this formula, so none was compared.", "The gap in r²SCAN is typically 20 to 30% too narrow, by our tests."], "values": {"formation_energy_eV_per_atom": -0.265, "energy_above_hull_meV_per_atom": 24, "cohesive_energy_eV_per_atom": 1.95, "band_gap_eV": 3.97, "gap_is_direct": false, "least_direct_gap_eV": 4.05, "density_g_per_cm3": 1.45, "volume_Å3_per_atom": 15.26, "magnetic_order": "none", "dimensions_of_bonding": 3, "is_polar": false, "nearest_neighbours_Å": {"Na–H": 2.31, "K–H": 2.62}, "neighbours": {"K": "6 H (4 at 2.62 and 2 at 2.64 Å) [KH₆ octahedron]", "Na1": "6 H (2 at 2.31 and 4 at 2.53 Å) [NaH₆ octahedron, angles 84 to 96°]", "Na2": "6 H (2 at 2.43, 2 at 2.44 and 2 at 2.50 Å) [NaH₆ octahedron, angles 87 to 97°]", "Na3": "6 H (2 at 2.31 and 4 at 2.52 Å) [NaH₆ octahedron, angles 86 to 96°]", "H1": "5 Na (1 at 2.31, 2 at 2.50 and 2 at 2.52 Å) and 1 K at 2.64 Å", "H2": "5 Na at 2.31 to 2.53 Å and 1 K at 2.62 Å"}, "shortest_distances_of_other_pairs_Å": {"Na–Na": 3.46, "K–Na": 3.5}, "lowest_mixture_of_other_formulas": [{"formula": "NaH", "space_group": "Fm-3m", "share_of_atoms": 0.833, "formation_energy_eV_per_atom": -0.288, "structure_is_from": "the Materials Project"}, {"formula": "KH", "space_group": "Fm-3m", "share_of_atoms": 0.167, "formation_energy_eV_per_atom": -0.292, "structure_is_from": "the Materials Project"}], "energy_above_that_mixture_meV_per_atom": 24}, "structure": {"cell": {"a": 6.078, "b": 10.552, "c": 6.053, "beta": 109.4}, "sites": [["K", "2a", 0, 0, 0], ["Na", "2d", 0, 0.5, 0.5], ["Na", "4g", 0, 0.3324, 0], ["Na", "4h", 0, 0.1719, 0.5], ["H", "4i", 0.2659, 0, 0.7317], ["H", "8j", 0.2353, 0.3216, 0.7449]], "relaxed_in": "r²SCAN", "before_relaxation": {"source": "a calculated one from the Alexandria database", "space_group": "C2/m", "cell": {"a": 6.072, "b": 10.528, "c": 6.049, "beta": 109.39}, "sites": [["K", "2a", 0, 0, 0], ["Na", "2d", 0, 0.5, 0.5], ["Na", "4g", 0, 0.3328, 0], ["Na", "4h", 0, 0.1717, 0.5], ["H", "4i", 0.265, 0, 0.7315], ["H", "8j", 0.2347, 0.3218, 0.7448]]}}, "notes_on_the_results": {"notes": ["Through their 6 H, Na1 and Na3 each share edges with 10 Na, and corners with 4 Na (Na–H–Na 172 to 175°). Through its 6 H, Na2 shares edges with 9 Na, and corners with 6 Na (Na–H–Na 172 to 175°). That count leaves out K.", "The relaxed crystal is itself among the listed phases, one from Alexandria.", "No moments survive from a start with parallel spins.", "The band gap is indirect, from a point near k = (0.16, 0, 0.22) to Γ. The least direct gap lies at Γ. Here k is in the reciprocal axes of the conventional cell."]}, "run_times": {"relaxation_and_ground_state": ["The learned potential PET-MAD, first guess at the structure, which DFT may not use (12 atoms): 11 s on 4 vCPUs (Intel Xeon).", "r²SCAN single point, 2 runs (12 atoms): 12 s (6×6×6 k-mesh) and 18 s (60 k-points, spin-polarised) on 4 vCPUs (Intel Xeon).", "r²SCAN relaxation (12 atoms, 60 k-points, 4 steps): 11 s on 4 vCPUs (Intel Xeon).", "r²SCAN single point with band energies (12 atoms, 60 k-points, bands at 95 k-points): 6 s on 16 vCPUs (Intel Xeon).", "r²SCAN single point with band energies (12 atoms, 60 k-points, bands at 27 k-points): 10 s on 4 vCPUs (Intel Xeon).", "Together these used 5.7 vCPU-minutes."]}}